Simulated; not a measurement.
{"formula": "Sc4Pt3Al16", "space_group": "P4/mmm", "property": "electric field gradients and quadrupole couplings", "method": {"name": "r²SCAN", "program": "dft", "known_error": "These runs use's own PAW data, which differ from the ground state's."}, "notes": ["The gradients are for atoms at rest. Vzz is the tensor's principal value of largest size. A coupling is the size of eQVzz/h, for the isotope's tabulated quadrupole moment Q (Stone, IAEA, INDC(NDS)-0833, 2021). A site's number counts its element's sites in the structure's order.", "Spin–orbit coupling is left out, which can move the gradients at and beside Pt. In our tests it moved some heavy elements' by next to nothing, and Bi's in Bi₂Se₃ by over half."], "caution": "Some of these results are doubtful; see the notes after them.", "structure": {"cell": {"a": 6.032, "c": 10.938}, "sites": [["Sc", "4i", 0, 0.5, 0.1884], ["Pt", "1a", 0, 0, 0], ["Pt", "2e", 0, 0.5, 0.5], ["Al", "2g", 0, 0, 0.2238], ["Al", "2h", 0.5, 0.5, 0.1956], ["Al", "4j", 0.2858, 0.2858, 0], ["Al", "8r", 0.2545, 0.2545, 0.3727]], "relaxed_in": "r²SCAN", "starting_structure": "a calculated one from the Alexandria database"}, "values": {"sites": {"Sc": {"Vzz_1e21_V_per_m2": 1.73, "asymmetry": 0.95, "isotope": "45Sc", "quadrupole_coupling_size_MHz": 9.18, "highest_NQR_line_MHz": 1.78}, "Pt1": {"Vzz_1e21_V_per_m2": -4.17, "asymmetry": 0.0, "Vzz_axis": "along c (towards a neighbouring Al)"}, "Pt2": {"Vzz_1e21_V_per_m2": 7.94, "asymmetry": 0.37, "Vzz_axis": "along c"}, "Al1": {"Vzz_1e21_V_per_m2": -1.16, "asymmetry": 0.0, "isotope": "27Al", "quadrupole_coupling_size_MHz": 4.12, "highest_NQR_line_MHz": 1.24}, "Al2": {"Vzz_1e21_V_per_m2": 0.99, "asymmetry": 0.0, "isotope": "27Al", "quadrupole_coupling_size_MHz": 3.51, "highest_NQR_line_MHz": 1.05}, "Al3": {"Vzz_1e21_V_per_m2": 1.49, "asymmetry": 0.07, "isotope": "27Al", "quadrupole_coupling_size_MHz": 5.3, "highest_NQR_line_MHz": 1.59}, "Al4": {"Vzz_1e21_V_per_m2": 3.35, "asymmetry": 0.24, "isotope": "27Al", "quadrupole_coupling_size_MHz": 11.9, "highest_NQR_line_MHz": 3.52}}}, "ground_state": {"method": "r²SCAN", "program": "dft", "energy_above_hull_meV_per_atom": 68, "magnetic_order": "none"}, "notes_on_the_results": {"notes": ["At Pt1, a coarser mesh of k-points changes the gradient by 19%.", "By Löwdin's projections in the DFT code, Pt1's d orbitals hold 9.06 electrons, and dxy + dx²−y² − (dxz + dyz)/2 − dz² is +0.01, with z along the axis of Vzz; Pt2's d orbitals hold 9.02 electrons, and dxy + dx²−y² − (dxz + dyz)/2 − dz² is −0.02, with z along the axis of Vzz. These counts move charge from anions to cations, so they compare only between sites with like neighbours, and to about 0.03 electron. A positive imbalance makes Vzz more positive, but uneven p orbitals, which aren't counted, often outweigh it.", "The gradient at Pt1 and Pt2 is what is left of large parts that cancel.", "At Sc, Al1, Al2, Al3 and Al4, a coarser mesh of k-points may change the gradient by up to a quarter, or by 0.04 × 10²¹ V/m² where it is small.", "We haven't compared a gradient at Pt1 and Pt2 with measurement, so the known error doesn't cover it.", "Where the asymmetry is near 1, Vzz's sign and axis say little."]}, "run_times": {"this_property": ["r²SCAN single point with electric field gradients (23 atoms, 486 k-points): 1.9 min on 4 vCPUs (Intel Xeon).", "r²SCAN single point with electric field gradients on a coarser k-mesh as a check (23 atoms, 216 k-points): 52 s on 4 vCPUs (Intel Xeon).", "r²SCAN single point (23 atoms, 216 k-points): 13 s on 16 vCPUs (AMD EPYC).", "Together these used 14 vCPU-minutes."]}}